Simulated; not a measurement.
{"series": "A molecule breaks one of a surface atom's bonds (the etchant: H₂O; the proton's relay: none; the surface: Ge(110), with one H on each top Ge atom; the site: 1; the atom's end groups: H; the atom's bonds to the solid: 3; the kind of bond: one to the solid)", "what_changes": "the bond", "about": "These values are gathered from the members' own records, and the series may have further members that aren't given here. A pair of members is compared in the methods that have both. The methods disagree on it if two put it in opposite orders, each by more than any stated margin, and it's otherwise too close to tell if one is within that margin. Signs are counted likewise. A percentage is null where the mean size is within the margin. Agreement between methods doesn't show that they're right.", "quantities": [{"quantity": "the adsorption energy, in eV", "methods_and_checks": ["Plane-wave PAW DFT on slabs in VASP 6.6.1, with no zero-point terms. A learned potential proposed the structures, r²SCAN+rVV10 converged them, and any other method is a single point on those. Where 17 saddles from the same search were set against experiments, mostly for small molecules on silicon and metals, r²SCAN+rVV10's energy from the gas was off by 0.38 eV on average (70% of their mean size), and too low in 16. Against seven measured activation energies of eliminations from silanes, halodisilanes and germanes in the gas, r²SCAN+rVV10 with zero-point terms was off by 0.18 eV on average (8%), and missed our mark on the changes between like reactions (0.28 eV off, or about 100% of their mean size). On those molecules ωB97M-V (7%) and CCSD(T) (5%) met our marks. The highest step of one atom's removal didn't predict the measured activation energies of eight whole etches of Si and SiO₂, and missed our mark. Three of those, all by halogens or their atoms, had a stage for which no path to a stable product was found, and the other five were off by 0.8 eV on average (about 80%). These checks, and any counts of repeated searches, are from calculations in our DFT code, another code. The quickest 26 of 28 steps that were searched afresh in both codes had the same sort of outcome, though in one a search found only a part of the path. Their r²SCAN+rVV10 barriers and other energies differed by a mean 0.018 eV (under 2%), and by at most 0.05 eV but for two reaction energies (0.13 and 0.28 eV), whose searches probably found different products. The other 2 weren't compared. RPBE has no dispersion term, so can put a state that dispersion binds, as it does a large adsorbed molecule, far too high. The methods' agreement is therefore also counted without it. A value “on a cluster” is a hybrid's on the slab, corrected to the named method on a cluster that is cut from it, and so isn't independent of that hybrid's."], "members": [{"member": "to *Ge (a back bond)", "note": "Its own record lists a doubt. Its path starts with one bond already parted, for which no saddle was located.", "r²SCAN+rVV10": -0.15, "HSE06-D3(BJ)": -0.13, "rev-vdW-DF2": -0.13, "RPBE": 0.04, "ωB97M-V on a cluster": -0.13}, {"member": "to *GeH (a chain bond)", "r²SCAN+rVV10": -0.15, "HSE06-D3(BJ)": -0.13, "rev-vdW-DF2": -0.13, "RPBE": 0.04, "ωB97M-V on a cluster": -0.14}], "agreement": {"margin": 0.03, "all methods but RPBE and ωB97M-V on a cluster": {"on_each_member's_sign": {"agree": 2, "disagree": 0}, "on_each_pair's_order": {"agree": 0, "disagree": 0, "too_close_to_tell": 1}}, "all methods": {"on_each_member's_sign": {"agree": 0, "disagree": 2}, "on_each_pair's_order": {"agree": 0, "disagree": 0, "too_close_to_tell": 1}}, "HSE06-D3(BJ) against r²SCAN+rVV10": {"on_each_member's_sign": {"agree": 2, "disagree": 0}, "on_each_pair's_order": {"agree": 0, "disagree": 0, "too_close_to_tell": 1}, "mean_difference": 0.02, "mean_absolute_difference_as_percent_of_the_mean_size": 13.3, "mean_absolute_difference_in_changes_between_members_as_percent_of_their_mean_size": null}, "rev-vdW-DF2 against r²SCAN+rVV10": {"on_each_member's_sign": {"agree": 2, "disagree": 0}, "on_each_pair's_order": {"agree": 0, "disagree": 0, "too_close_to_tell": 1}, "mean_difference": 0.02, "mean_absolute_difference_as_percent_of_the_mean_size": 13.3, "mean_absolute_difference_in_changes_between_members_as_percent_of_their_mean_size": null}, "RPBE against r²SCAN+rVV10": {"on_each_member's_sign": {"agree": 0, "disagree": 2}, "on_each_pair's_order": {"agree": 0, "disagree": 0, "too_close_to_tell": 1}, "mean_difference": 0.19, "mean_absolute_difference_as_percent_of_the_mean_size": 126.7, "mean_absolute_difference_in_changes_between_members_as_percent_of_their_mean_size": null}, "ωB97M-V on a cluster against r²SCAN+rVV10": {"on_each_member's_sign": {"agree": 2, "disagree": 0}, "on_each_pair's_order": {"agree": 0, "disagree": 0, "too_close_to_tell": 1}, "mean_difference": 0.015, "mean_absolute_difference_as_percent_of_the_mean_size": 10.0, "mean_absolute_difference_in_changes_between_members_as_percent_of_their_mean_size": null}}}, {"quantity": "the reaction energy, in eV", "methods_and_checks": ["Plane-wave PAW DFT on slabs in VASP 6.6.1, with no zero-point terms. A learned potential proposed the structures, r²SCAN+rVV10 converged them, and any other method is a single point on those. Where 17 saddles from the same search were set against experiments, mostly for small molecules on silicon and metals, r²SCAN+rVV10's energy from the gas was off by 0.38 eV on average (70% of their mean size), and too low in 16. Against seven measured activation energies of eliminations from silanes, halodisilanes and germanes in the gas, r²SCAN+rVV10 with zero-point terms was off by 0.18 eV on average (8%), and missed our mark on the changes between like reactions (0.28 eV off, or about 100% of their mean size). On those molecules ωB97M-V (7%) and CCSD(T) (5%) met our marks. The highest step of one atom's removal didn't predict the measured activation energies of eight whole etches of Si and SiO₂, and missed our mark. Three of those, all by halogens or their atoms, had a stage for which no path to a stable product was found, and the other five were off by 0.8 eV on average (about 80%). These checks, and any counts of repeated searches, are from calculations in our DFT code, another code. The quickest 26 of 28 steps that were searched afresh in both codes had the same sort of outcome, though in one a search found only a part of the path. Their r²SCAN+rVV10 barriers and other energies differed by a mean 0.018 eV (under 2%), and by at most 0.05 eV but for two reaction energies (0.13 and 0.28 eV), whose searches probably found different products. The other 2 weren't compared. RPBE has no dispersion term, so can put a state that dispersion binds, as it does a large adsorbed molecule, far too high. The methods' agreement is therefore also counted without it. A value “on a cluster” is a hybrid's on the slab, corrected to the named method on a cluster that is cut from it, and so isn't independent of that hybrid's."], "members": [{"member": "to *Ge (a back bond)", "note": "Its own record lists a doubt. It's to the lowest product found. The path's own is +0.59 eV in r²SCAN+rVV10. ", "r²SCAN+rVV10": 0.52, "HSE06-D3(BJ)": 0.66, "rev-vdW-DF2": 0.48, "RPBE": 0.69}, {"member": "to *GeH (a chain bond)", "r²SCAN+rVV10": 0.94, "HSE06-D3(BJ)": 1.04, "rev-vdW-DF2": 0.97, "RPBE": 1.46, "ωB97M-V on a cluster": 0.91}], "agreement": {"margin": 0.03, "all methods but RPBE and ωB97M-V on a cluster": {"on_each_member's_sign": {"agree": 2, "disagree": 0}, "on_each_pair's_order": {"agree": 1, "disagree": 0}}, "all methods": {"on_each_member's_sign": {"agree": 2, "disagree": 0}, "on_each_pair's_order": {"agree": 1, "disagree": 0}}, "HSE06-D3(BJ) against r²SCAN+rVV10": {"on_each_member's_sign": {"agree": 2, "disagree": 0}, "on_each_pair's_order": {"agree": 1, "disagree": 0}, "mean_difference": 0.12, "mean_absolute_difference_as_percent_of_the_mean_size": 16.4, "mean_absolute_difference_in_changes_between_members_as_percent_of_their_mean_size": 9.5}, "rev-vdW-DF2 against r²SCAN+rVV10": {"on_each_member's_sign": {"agree": 2, "disagree": 0}, "on_each_pair's_order": {"agree": 1, "disagree": 0}, "mean_difference": -0.005, "mean_absolute_difference_as_percent_of_the_mean_size": 4.8, "mean_absolute_difference_in_changes_between_members_as_percent_of_their_mean_size": 16.7}, "RPBE against r²SCAN+rVV10": {"on_each_member's_sign": {"agree": 2, "disagree": 0}, "on_each_pair's_order": {"agree": 1, "disagree": 0}, "mean_difference": 0.345, "mean_absolute_difference_as_percent_of_the_mean_size": 47.3, "mean_absolute_difference_in_changes_between_members_as_percent_of_their_mean_size": 83.3}}}]}